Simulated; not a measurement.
{"material": "amorphous SiO₂/largely crystalline HfO₂ with an oxide layer of 50% V and 50% Zr", "family": "dipole layers between amorphous silica and largely crystalline hafnia", "design": {"dopant": "V", "codopant": "Zr", "share": 50}, "added_cations_1e14_per_cm2": {"V": 3.63, "Zr": 3.63}, "method": "Learned potentials made this structure. NEP89 quenched the two films, and PET-MAD relaxed them, and then, with every mass set to 25 u, melted the middle of the stack at 5000 K, held it at 3200 K for 4.5 ps, cooled it to 1400 K in 9 ps and then to 100 K, and relaxed it. r²SCAN at 500 eV (PAW, Γ point, dipole correction) then relaxed it for up to 12 steps, towards 0.12 eV/Å. Atoms tagged 0 stayed where the potentials put them, and those tagged 2 moved as one body. The undoped stacks' and crystalline oxides' values were calculated beforehand in the DFT code, with the same PAW files. A threshold shift is the vacuum step of a blank, which is the same stack with a layer of HfO₂, less this stack's.", "check_against_measurements": "This method missed its check: for six elements, differences between mean shifts were 0.32 V off, where 0.25 was allowed and predicting no change gives 0.44. That supports a large change's direction, and not its size. The other quantities are unchecked. No measured shift was compared for V. No measured shift was compared for Zr.", "limits": "There is no silicon channel, gate metal or fixed charge, and the layer was put at the interface by hand. The potentials have no explicit long-range electrostatics. PET-MAD's energies favour large dipoles more than r²SCAN's do, so it probably exaggerates differences between layers. The slab's free faces can set its gap. The melt's height is fixed by an assumed volume for each oxide, which the added thickness mostly repeats.", "note": "This is one small glass. Its step scatters from glass to glass by 0.6 to 1.2 V, depending on the layer, so only the mean of many is a prediction. A state's shares are as the DFT code divides it among the atoms, and another division would give other shares.", "zero_of_the_shifts": "The blank only adds HfO₂ to HfO₂, which should shift nothing, yet its vacuum step lies 0.26 ± 0.05 V from that of the stack with no layer, for an unknown cause. So the zero of these shifts is unsure by about that much, and those from the blank were mostly more negative than the measured ones. This layer's mean shift is negative from the blank and positive from the stack with no layer, so the calculation doesn't show which way it moves a threshold.", "threshold_shift_of_all_cells_V": {"mean": -0.211, "standard_error": 0.069, "cells": 127, "mean_from_the_stack_with_no_layer": 0.052}, "r2SCAN": {"vacuum_step_hafnia_less_silica_eV": -0.102, "slab_gap_eV": 2.084, "highest_filled_state_shares": {"O": 0.95, "Si": 0.0, "Hf": 0.04, "Zr": 0.0, "V": 0.0}, "lowest_empty_state_shares": {"O": 0.26, "Si": 0.0, "Hf": 0.03, "Zr": 0.0, "V": 0.71}, "threshold_shift_V": -1.6, "largest_force_left_eV_per_angstrom": 0.067, "dopants": {"V": {"effective_coordination_number": 4.11, "oxygen_bond_angstrom": 1.751, "share_of_its_oxygens_on_Si": 0.11, "share_of_its_oxygens_on_Hf": 0.83}, "Zr": {"effective_coordination_number": 4.95, "oxygen_bond_angstrom": 2.039, "share_of_its_oxygens_on_Si": 0.44, "share_of_its_oxygens_on_Hf": 0.56}}, "Si_O_Si_bridges": 42, "oxygens_on_one_Si": 11, "O_O_bonds": 0}, "structure_from_the_learned_potentials": {"cell_angstrom": [10.5, 10.5, 30.0], "elements": "O O O O O Si Si Si Si O Si Si O O O O O O O O Si Si O O Si Si O O O O Si O O Si Si O O Si O O Si Si Si Si O Si O O O O O O Si Si O O O Si O O O O O Si O O O O O Si O O Hf O Hf Hf Hf Hf O O O O O O O O O O O Hf O O O O O O O O O O O O O O Hf Hf Hf O O O O O Hf Hf Hf O O O O O Hf Hf Hf Hf Hf Hf O Hf O Hf Hf O O O O O Hf Hf O O Hf O O O Zr V O O V O O O O O Zr O O O O O O O O V Zr O O O Zr V", "tags": "01101001111001001110010101100011110000111111101110000111000000000011100122111121112121122122212112121221121221212121121212212222112211112122211211111111111111111111111111", "positions_angstrom": [[1.5, 6.109, 8.833], [10.4, 2.38, 14.352], [8.55, 9.335, 11.748], [9.453, 1.032, 5.506], [0.487, 5.797, 12.146], [4.208, 8.184, 6.512], [9.647, 2.476, 6.301], [0.172, 4.606, 11.101], [0.75, 7.398, 12.009], [3.572, 9.297, 10.504], [7.144, 4.726, 9.698], [3.072, 6.487, 8.7], [7.533, 4.379, 8.203], [9.95, 3.383, 11.867], [8.498, 3.562, 5.888], [2.8, 2.696, 7.826], [2.218, 1.537, 10.102], [1.833, 2.482, 12.544], [5.116, 7.718, 11.93], [9.347, 2.106, 7.864], [7.524, 4.675, 6.616], [0.235, 2.228, 12.806], [7.769, 8.031, 7.945], [1.562, 4.046, 10.483], [6.704, 9.218, 7.975], [0.062, 6.693, 9.193], [7.382, 6.667, 12.785], [3.265, 4.152, 5.741], [8.193, 6.123, 6.232], [9.105, 8.671, 5.705], [2.436, 2.81, 11.086], [4.003, 3.171, 11.07], [9.154, 0.661, 9.989], [5.382, 3.592, 11.801], [9.963, 10.041, 6.018], [0.976, 9.902, 5.498], [5.645, 8.907, 6.79], [2.952, 1.328, 8.69], [5.465, 0.313, 11.433], [3.632, 9.128, 18.383], [6.133, 6.459, 11.825], [3.642, 7.87, 11.237], [8.957, 0.39, 11.57], [3.257, 10.355, 15.082], [9.753, 5.337, 9.863], [2.338, 2.895, 6.269], [7.894, 1.29, 12.328], [3.644, 6.636, 10.184], [6.801, 6.162, 10.27], [3.351, 7.867, 7.865], [0.69, 3.065, 6.137], [9.98, 10.101, 7.64], [4.397, 5.188, 6.379], [4.886, 10.18, 10.1], [5.926, 9.152, 9.39], [7.951, 1.214, 15.67], [5.934, 4.643, 6.176], [2.359, 10.478, 6.114], [3.961, 5.355, 7.948], [3.424, 9.337, 5.692], [2.252, 0.192, 7.746], [2.692, 1.472, 5.519], [4.458, 0.77, 8.954], [8.807, 7.499, 6.838], [10.143, 7.243, 7.702], [4.354, 6.725, 5.765], [0.214, 7.73, 10.454], [10.399, 0.743, 12.252], [6.575, 3.54, 10.564], [9.003, 0.622, 8.422], [7.481, 0.161, 7.992], [2.334, 7.719, 12.168], [3.934, 5.022, 24.073], [5.084, 3.272, 24.498], [7.99, 8.564, 20.186], [7.728, 9.891, 16.28], [0.419, 6.845, 18.545], [2.735, 1.391, 20.431], [10.334, 3.281, 24.502], [9.242, 6.879, 19.85], [2.478, 6.936, 18.607], [1.652, 3.282, 20.771], [2.642, 3.279, 24.448], [3.336, 3.372, 16.306], [5.405, 5.023, 22.684], [4.168, 4.684, 19.003], [6.884, 6.684, 20.804], [5.404, 8.524, 22.681], [10.331, 10.28, 24.496], [7.996, 1.576, 20.326], [7.889, 10.279, 24.447], [7.931, 8.528, 22.49], [5.405, 1.526, 22.679], [6.798, 3.253, 20.913], [2.639, 10.276, 24.444], [0.836, 8.774, 19.029], [9.308, 3.24, 20.692], [2.683, 1.531, 22.489], [1.572, 10.254, 20.936], [2.682, 8.53, 22.484], [9.158, 1.766, 18.489], [5.081, 10.275, 24.494], [5.079, 6.773, 24.496], [4.096, 6.896, 20.475], [5.487, 6.468, 19.042], [1.27, 10.281, 22.971], [2.684, 5.278, 20.307], [7.932, 5.027, 22.492], [10.33, 6.777, 24.498], [6.231, 8.394, 19.135], [7.887, 6.781, 24.447], [9.878, 6.402, 16.866], [6.523, 3.275, 22.972], [10.256, 10.408, 18.67], [1.273, 3.281, 22.973], [0.819, 2.909, 17.118], [6.767, 10.34, 20.709], [7.934, 1.53, 22.491], [8.974, 8.488, 15.3], [7.891, 3.278, 24.449], [0.189, 3.168, 19.209], [3.932, 8.524, 24.07], [9.182, 8.528, 24.075], [8.127, 5.027, 20.394], [6.519, 6.775, 22.972], [9.185, 5.027, 24.076], [2.638, 6.78, 24.44], [3.937, 1.525, 24.072], [1.456, 6.855, 20.869], [9.566, 2.244, 16.1], [6.52, 10.276, 22.972], [0.154, 8.53, 22.685], [9.238, 10.36, 20.422], [4.005, 10.313, 20.43], [5.976, 10.164, 17.057], [1.084, 4.971, 19.025], [9.186, 1.53, 24.076], [2.63, 8.551, 20.268], [0.155, 1.534, 22.685], [2.683, 5.025, 22.487], [1.268, 6.779, 22.969], [6.497, 4.701, 19.184], [9.068, 4.535, 18.565], [0.153, 5.029, 22.683], [0.476, 8.978, 15.298], [2.591, 2.302, 17.175], [3.721, 8.919, 15.754], [2.76, 0.773, 16.372], [3.302, 7.937, 17.158], [7.194, 6.248, 17.357], [10.268, 0.029, 16.52], [1.499, 7.822, 16.512], [5.275, 5.156, 12.169], [10.476, 8.089, 13.258], [8.283, 8.317, 13.394], [3.719, 2.092, 18.639], [5.747, 2.757, 13.07], [6.967, 9.592, 14.224], [6.252, 1.794, 19.048], [4.301, 3.015, 20.89], [4.576, 6.861, 17.182], [4.403, 0.506, 14.228], [8.523, 9.305, 18.207], [8.557, 5.34, 17.088], [6.138, 0.791, 13.221], [1.857, 10.013, 14.34], [1.24, 1.368, 19.014], [8.567, 4.019, 15.986], [5.444, 10.279, 18.956], [5.283, 3.28, 19.585]]}, "structure_after_r2SCAN": {"cell_angstrom": [10.5, 10.5, 30.0], "elements": "O O O O O Si Si Si Si O Si Si O O O O O O O O Si Si O O Si Si O O O O Si O O Si Si O O Si O O Si Si Si Si O Si O O O O O O Si Si O O O Si O O O O O Si O O O O O Si O O Hf O Hf Hf Hf Hf O O O O O O O O O O O Hf O O O O O O O O O O O O O O Hf Hf Hf O O O O O Hf Hf Hf O O O O O Hf Hf Hf Hf Hf Hf O Hf O Hf Hf O O O O O Hf Hf O O Hf O O O Zr V O O V O O O O O Zr O O O O O O O O V Zr O O O Zr V", "tags": "01101001111001001110010101100011110000111111101110000111000000000011100122111121112121122122212112121221121221212121121212212222112211112122211211111111111111111111111111", "positions_angstrom": [[1.5, 6.109, 8.833], [10.417, 2.345, 14.313], [8.548, 9.35, 11.724], [9.453, 1.032, 5.506], [0.52, 5.806, 12.131], [4.208, 8.184, 6.512], [9.647, 2.476, 6.301], [0.209, 4.61, 11.093], [0.761, 7.408, 11.989], [3.606, 9.337, 10.545], [7.09, 4.712, 9.686], [3.072, 6.487, 8.7], [7.533, 4.379, 8.203], [9.997, 3.379, 11.849], [8.498, 3.562, 5.888], [2.8, 2.696, 7.826], [2.218, 1.543, 10.097], [1.869, 2.479, 12.546], [5.116, 7.717, 11.943], [9.347, 2.106, 7.864], [7.524, 4.675, 6.616], [0.27, 2.212, 12.778], [7.769, 8.031, 7.945], [1.606, 4.056, 10.484], [6.704, 9.218, 7.975], [0.067, 6.696, 9.194], [7.402, 6.651, 12.728], [3.265, 4.152, 5.741], [8.193, 6.123, 6.232], [9.105, 8.671, 5.705], [2.458, 2.807, 11.088], [4.026, 3.146, 11.08], [9.141, 0.686, 9.982], [5.387, 3.588, 11.822], [9.963, 10.041, 6.018], [0.976, 9.902, 5.498], [5.645, 8.907, 6.79], [2.952, 1.328, 8.69], [5.57, 0.369, 11.387], [3.639, 9.24, 18.242], [6.119, 6.453, 11.814], [3.651, 7.893, 11.243], [8.983, 0.4, 11.563], [3.208, 10.426, 14.928], [9.79, 5.344, 9.864], [2.338, 2.895, 6.269], [7.958, 1.312, 12.356], [3.648, 6.669, 10.177], [6.745, 6.152, 10.235], [3.351, 7.867, 7.865], [0.69, 3.065, 6.137], [9.98, 10.101, 7.64], [4.397, 5.188, 6.379], [4.92, 10.202, 10.108], [5.924, 9.144, 9.384], [7.968, 1.222, 15.579], [5.934, 4.643, 6.176], [2.359, 10.478, 6.114], [3.961, 5.355, 7.948], [3.424, 9.337, 5.692], [2.252, 0.192, 7.746], [2.692, 1.472, 5.519], [4.458, 0.77, 8.954], [8.807, 7.499, 6.838], [10.143, 7.243, 7.702], [4.354, 6.725, 5.765], [0.227, 7.747, 10.439], [10.447, 0.737, 12.189], [6.556, 3.529, 10.565], [9.003, 0.622, 8.422], [7.481, 0.161, 7.992], [2.341, 7.734, 12.164], [3.995, 5.11, 23.913], [5.145, 3.359, 24.338], [8.025, 8.643, 20.049], [7.718, 9.915, 16.213], [0.474, 6.903, 18.367], [2.784, 1.484, 20.278], [10.395, 3.369, 24.342], [9.289, 6.96, 19.681], [2.548, 7.015, 18.443], [1.706, 3.367, 20.621], [2.703, 3.367, 24.289], [3.415, 3.488, 16.136], [5.465, 5.11, 22.524], [4.228, 4.788, 18.83], [6.936, 6.754, 20.637], [5.464, 8.612, 22.521], [10.391, 10.368, 24.337], [8.047, 1.662, 20.175], [7.949, 10.366, 24.287], [7.991, 8.616, 22.33], [5.466, 1.613, 22.519], [6.832, 3.34, 20.746], [2.7, 10.364, 24.284], [0.872, 8.815, 18.909], [9.358, 3.326, 20.54], [2.744, 1.619, 22.329], [1.604, 10.347, 20.752], [2.742, 8.617, 22.325], [9.219, 1.853, 18.34], [5.142, 10.362, 24.334], [5.14, 6.86, 24.336], [4.157, 6.978, 20.306], [5.548, 6.542, 18.87], [1.33, 10.368, 22.811], [2.765, 5.349, 20.165], [7.993, 5.114, 22.332], [10.391, 6.865, 24.338], [6.27, 8.475, 18.996], [7.948, 6.869, 24.287], [9.93, 6.414, 16.683], [6.583, 3.363, 22.812], [10.354, 10.482, 18.599], [1.333, 3.369, 22.813], [0.892, 3.01, 16.977], [6.814, 10.427, 20.556], [7.995, 1.618, 22.331], [8.994, 8.547, 15.243], [7.952, 3.366, 24.289], [0.257, 3.272, 19.07], [3.992, 8.612, 23.91], [9.243, 8.615, 23.915], [8.186, 5.118, 20.24], [6.579, 6.862, 22.813], [9.246, 5.115, 23.916], [2.698, 6.867, 24.28], [3.998, 1.612, 23.913], [1.53, 6.922, 20.707], [9.583, 2.246, 16.061], [6.581, 10.364, 22.812], [0.214, 8.617, 22.525], [9.285, 10.455, 20.303], [4.053, 10.413, 20.298], [5.95, 10.217, 16.923], [1.169, 5.056, 18.866], [9.246, 1.618, 23.916], [2.677, 8.627, 20.127], [0.216, 1.621, 22.526], [2.744, 5.112, 22.327], [1.328, 6.866, 22.809], [6.566, 4.758, 18.994], [9.136, 4.627, 18.422], [0.214, 5.116, 22.523], [0.489, 9.05, 15.227], [2.656, 2.431, 17.007], [3.644, 8.991, 15.603], [2.795, 0.9, 16.196], [3.327, 8.014, 17.046], [7.246, 6.314, 17.178], [10.341, 0.106, 16.455], [1.474, 7.89, 16.455], [5.256, 5.158, 12.161], [10.468, 8.106, 13.211], [8.285, 8.313, 13.357], [3.764, 2.204, 18.484], [5.791, 2.789, 13.1], [6.956, 9.58, 14.17], [6.298, 1.87, 18.891], [4.343, 3.158, 20.732], [4.649, 6.997, 17.032], [4.367, 0.503, 14.033], [8.559, 9.411, 18.106], [8.598, 5.378, 16.928], [6.187, 0.819, 13.223], [1.792, 10.12, 14.204], [1.286, 1.465, 18.87], [8.585, 4.021, 15.875], [5.474, 10.358, 18.833], [5.345, 3.369, 19.424]]}, "run_times": ["melt and quench of 2 cells with the learned potential PET-MAD, 64 runs (170 atoms): 2,926 to 6,431 s each on 4 vCPUs (AMD EPYC, Intel Xeon).", "r²SCAN relaxation, 128 runs (170 atoms): 110 to 1,240 s each on 16 vCPUs (AMD EPYC, Intel Xeon).", "HSE06 single point, 3 runs (170 atoms): 637 to 2,384 s each on 16 vCPUs (AMD EPYC, Intel Xeon)."]}